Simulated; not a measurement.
{"formula": "TlInCr2O8·2H2O", "space_group": "C2/m", "property": "Bader charges", "method": {"name": "r²SCAN, with Bader's analysis of the density", "program": "our DFT code", "known_error": "In our tests on over 100 crystals, our DFT code's and VASP's mean charges of an element differed by 0.01 e in the median, and by about 0.3 e at most, in perchlorates, where our DFT code's match a calculation with all the electrons."}, "notes": ["Sites are numbered by element in the order of the structure's list, and are given only where an element's atoms differ by 0.05 e or more.", "A Bader charge is not an oxidation state: in a salt it's usually smaller, and in an alloy it also counts how the atoms share the space.", "Our own script averages the atoms' charges, and gives any maximum of the density on a bond between two like atoms of a non-metal or metalloid to those atoms.", "The values leave out spin–orbit coupling.", "The remaining notes are on the crystal's structure and ground state.", "The gap in r²SCAN is typically 20 to 30% too narrow, by our tests."], "values": {"mean_charges_e": {"Tl": 0.91, "In": 2.11, "Cr": 2.2, "O": -1.0, "H": 0.66}, "charges_of_unlike_sites_e": {"O1": -1.25, "O2": -0.85, "O3": -0.86, "O4": -1.03}, "mean_basin_volumes_Å3": {"Tl": 26.7, "In": 11.4, "Cr": 7.2, "O": 16.2, "H": 1.7}}, "structure": {"cell": {"a": 10.972, "b": 5.731, "c": 7.707, "beta": 114.21}, "sites": [["Tl", "2a", 0, 0, 0], ["In", "2c", 0, 0, 0.5], ["Cr", "4i", 0.3933, 0, 0.2094], ["O", "4i", 0.215, 0, 0.5886], ["O", "4i", 0.2699, 0, 0.2704], ["O", "4i", 0.3416, 0, 0.9812], ["O", "8j", 0.0129, 0.2606, 0.7039], ["H", "4i", 0.2582, 0, 0.5001], ["H", "4i", 0.2788, 0, 0.7215]], "relaxed_in": "r²SCAN", "starting_structure": "a calculated one from the Open Quantum Materials Database"}, "ground_state": {"method": "r²SCAN", "program": "our DFT code", "energy_above_hull_meV_per_atom": 0, "magnetic_order": "none"}, "run_times": {"this_property": ["Our DFT code, r²SCAN single point with Bader charges (18 atoms, 200 k-points): 11 s on 16 vCPUs (Intel Xeon)."]}}